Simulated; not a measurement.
{"formula": "La3Pd", "space_group": "Cmcm", "property": "electric field gradients and quadrupole couplings", "method": {"name": "r²SCAN", "program": "our DFT code", "known_error": "These runs use our DFT code's usual PAW data, as the ground state did."}, "notes": ["The gradients are for atoms at rest. Vzz is the tensor's principal value of largest size. A coupling is the size of eQVzz/h, for the isotope's tabulated quadrupole moment Q (Stone, IAEA, INDC(NDS)-0833, 2021). A site's number counts its element's sites in the structure's order.", "The gradients are those of the magnetic state, whose order, uneven filling of the orbitals or slight distortion can give a site a gradient or an asymmetry that the structure's symmetry forbids. Where it makes a site's atoms differ, the largest is given. An NQR line leaves out the hyperfine field of that order, which would split it."], "caution": "Some of these results are doubtful; see the notes after them.", "values": {"sites": {"La1": {"Vzz_1e21_V_per_m2": 9.42, "asymmetry": 0.3, "Vzz_axis": "along c", "isotope": "139La", "quadrupole_coupling_size_MHz": 46.9, "highest_NQR_line_MHz": 9.97}, "La2": {"Vzz_1e21_V_per_m2": 7.43, "asymmetry": 0.01, "Vzz_axis": "at 79° to its shortest bond (to Pd)", "isotope": "139La", "quadrupole_coupling_size_MHz": 37.0, "highest_NQR_line_MHz": 7.93}, "Pd": {"Vzz_1e21_V_per_m2": 9.97, "asymmetry": 0.51, "isotope": "105Pd", "quadrupole_coupling_size_MHz": 159, "highest_NQR_line_MHz": 45.6}}}, "structure": {"cell": {"a": 3.966, "b": 12.531, "c": 10.291}, "sites": [["La", "4c", 0, 0.08, 0.25], ["La", "8f", 0, 0.3617, 0.061], ["Pd", "4c", 0, 0.7734, 0.25]], "relaxed_in": "r²SCAN", "starting_structure": "a calculated one from the Alexandria database"}, "ground_state": {"method": "r²SCAN", "program": "our DFT code", "energy_above_hull_meV_per_atom": null, "magnetic_order": "ferrimagnetic"}, "notes_on_the_results": {"notes": ["The gradient at Pd is what is left of large parts that cancel. In our repeats of gradients over 0.3 × 10²¹ V/m² that passed our other checks, our DFT code's and VASP's sizes differed by over a quarter at 3 of 36 sites of Pd.", "At Pd, a coarser mesh of k-points may change the gradient by up to a quarter, or by 0.04 × 10²¹ V/m² where it is small.", "The remaining notes are on the crystal's structure and ground state.", "DFT often gives a metal weak moments that the real one lacks, so this one's may not be real.", "We don't give the energy above the hull, which is in doubt."]}, "run_times": {"this_property": ["Our DFT code, r²SCAN single point with electric field gradients (8 atoms, 1,536 k-points, spin-polarised): 9.6 min on 16 vCPUs (Intel Xeon).", "Our DFT code, r²SCAN single point with electric field gradients on a coarser k-mesh as a check (8 atoms, 800 k-points, spin-polarised): 1.9 min on 16 vCPUs (Intel Xeon).", "Together these used 3.1 vCPU-hours."]}}